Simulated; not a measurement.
{"formula": "GdTiGe", "space_group": "I4/mmm", "property": "magnetic moments under pressure", "method": {"name": "r²SCAN, from cells of slightly less and more volume with the shape and atoms relaxed, at 0 K", "program": "dft", "known_error": "In our tests of r²SCAN on three strongly magnetic metals, the net moment's fall with pressure was within 12% of the measured one in two of them, but three times too small in YFe₂, and in 29 crystals whose d ln m/d ln V was 1 or more, another meta-GGA found no magnetic order in half, and typically differed by a factor of two in the rest."}, "notes": ["The remaining notes are on the crystal's structure and ground state.", "r²SCAN can give a metal moments that are too large, or that the real one lacks, and can choose the wrong order."], "structure": {"cell": {"a": 4.073, "c": 15.552}, "sites": [["Gd", "4e", 0, 0, 0.1753], ["Ti", "4c", 0, 0.5, 0], ["Ge", "4e", 0, 0, 0.38]], "relaxed_in": "r²SCAN", "starting_structure": "a measured one from the Crystallography Open Database"}, "values": {"log_moment_slope_with_log_volume": 0.08, "hydrostatic_bulk_modulus_GPa": 87.7}, "ground_state": {"method": "r²SCAN", "program": "dft", "energy_above_hull_meV_per_atom": 0, "magnetic_order": "ferromagnetic"}, "notes_on_the_results": {"notes": ["With 2% less and more volume (steps of 0.02 in ln V), and the shape and atoms relaxed, in the same magnetic order, the pressure changes by +1.82 and −1.68 GPa, which is a bulk modulus of 87.7 GPa. Each 1% of volume changes a by 0.35% and c by 0.30%.", "The integral of the spin density's size, which is 3.11 μB per atom, changes by −0.17% when squeezed and by +0.16% when stretched, so d ln m/d ln V is 0.08. The net moment changes by −0.005 and +0.004 μB per formula unit."]}, "run_times": {"this_property": ["r²SCAN relaxation in a fixed cell, 5 runs (6 atoms, 800 k-points, spin-polarised): from 14 s (1 step) to 34 s (4 steps) on 16 vCPUs (AMD EPYC), summing to 1.9 min."]}}